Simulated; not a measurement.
{"formula": "Ta14Pt", "space_group": "P4_2/mnm", "property": "electric field gradients and quadrupole couplings", "method": {"name": "r²SCAN", "program": "dft", "known_error": "These runs use's own PAW data, which differ from the ground state's."}, "notes": ["The gradients are for atoms at rest. Vzz is the tensor's principal value of largest size. A coupling is the size of eQVzz/h, for the isotope's tabulated quadrupole moment Q (Stone, IAEA, INDC(NDS)-0833, 2021). A site's number counts its element's sites in the structure's order.", "Spin–orbit coupling is left out, which can move the gradients at and beside Ta and Pt. In our tests it moved some heavy elements' by next to nothing, and Bi's in Bi₂Se₃ by over half.", "We haven't compared a gradient at Pt with measurement, so the known error doesn't cover it."], "caution": "Some of these results are doubtful; see the notes after them.", "structure": {"cell": {"a": 10.135, "c": 5.299}, "sites": [["Ta", "4f", 0.398, 0.398, 0], ["Ta", "8i", 0.0661, 0.7418, 0], ["Ta", "8i", 0.1305, 0.4642, 0], ["Ta", "8j", 0.1838, 0.1838, 0.2528], ["Pt", "2a", 0, 0, 0]], "relaxed_in": "r²SCAN", "starting_structure": "a calculated one from the Alexandria database"}, "values": {"sites": {"Ta1": {"Vzz_1e21_V_per_m2": -4.16, "asymmetry": 0.75, "isotope": "181Ta", "quadrupole_coupling_size_MHz": 319, "highest_NQR_line_MHz": 64.2}, "Ta2": {"Vzz_1e21_V_per_m2": 8.04, "asymmetry": 0.56, "isotope": "181Ta", "quadrupole_coupling_size_MHz": 616, "highest_NQR_line_MHz": 128}, "Ta3": {"Vzz_1e21_V_per_m2": 8.81, "asymmetry": 0.82, "isotope": "181Ta", "quadrupole_coupling_size_MHz": 675, "highest_NQR_line_MHz": 134}, "Ta4": {"Vzz_1e21_V_per_m2": 16.7, "asymmetry": 0.53, "isotope": "181Ta", "quadrupole_coupling_size_MHz": 1284, "highest_NQR_line_MHz": 267}, "Pt": {"Vzz_1e21_V_per_m2": 5.63, "asymmetry": 0.99}}}, "ground_state": {"method": "r²SCAN", "program": "dft", "energy_above_hull_meV_per_atom": 11, "magnetic_order": "none"}, "notes_on_the_results": {"notes": ["By Löwdin's projections in the DFT code, Pt's d orbitals hold 8.70 electrons, and dxy + dx²−y² − (dxz + dyz)/2 − dz² is −0.01, with z along the axis of Vzz. These counts move charge from anions to cations, so they compare only between sites with like neighbours, and to about 0.03 electron. A positive imbalance makes Vzz more positive, but uneven p orbitals, which aren't counted, often outweigh it.", "The gradient at Pt is what is left of large parts that cancel.", "At Ta1, Ta2, Ta3 and Ta4, a coarser mesh of k-points may change the gradient by up to a quarter, or by 0.04 × 10²¹ V/m² where it is small.", "Where the asymmetry is near 1, Vzz's sign and axis say little."]}, "run_times": {"this_property": ["r²SCAN single point with electric field gradients (30 atoms, 180 k-points): 3.4 min on 4 vCPUs (Intel Xeon).", "r²SCAN single point with electric field gradients on a coarser k-mesh as a check (30 atoms, 90 k-points): 4.7 min on 4 vCPUs (Intel Xeon).", "r²SCAN single point (30 atoms, 160 k-points): 47 s on 16 vCPUs (Intel Xeon).", "Together these used 45 vCPU-minutes."]}}